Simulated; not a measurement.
{"molecule": "ScCl3(NH3)", "what": "The cross section and rate for the ionisation of amminetrichloroscandium by electrons, with its polarisability, in the gas", "formula": "H3Cl3NSc", "ligands": {"NH3": "ammine"}, "about": "Each species is calculated as one molecule in vacuum, in its lowest form found. Molecules are chosen to fill series, and some have never been made.", "series": ["The ions of MCl3(NH3), in the gas", "The ions of ScCl3L (L neutral), in the gas"], "method": {"structure": "The lowest form found of the neutral, a singlet, from starts that the learned potential OrbMol-v2 proposed. It was relaxed in ωB97X-D3(BJ), in PySCF.", "cross_section": "The binary-encounter-Bethe (BEB) model of Kim and Rudd (Phys. Rev. A 50, 3954), a formula with no fitted constant, on the binding and kinetic energies of Hartree–Fock orbitals from PySCF 2.15.1. Those are in def2-TZVP. The level with the largest share (95%) of the orbital that ωB97X-D3(BJ)'s ion lacks is moved to ωB97M-V's vertical ionisation energy, as is any that lies above that, and the others keep Hartree–Fock's energies, which are often too deep. The rates depend strongly on those levels, so they're rougher than the peak. It's the total over all the ions that a collision gives, but leaves out excitation followed by autoionisation. Orbitals of like energies are listed together. Atoms beyond Ne have that basis uncontracted, and SBKJC core potentials, after Huo and Kim (Chem. Phys. Lett. 319, 576). Ionisation from those cores is left out.", "on_G₀W₀'s_levels": "The same sum, on ωB97X-D3(BJ)'s orbitals in that basis, with their binding energies from PySCF's G₀W₀ (density-fitted, by analytic continuation), and with no level moved. Each estimates a band of the photoelectron spectrum, without spin–orbit coupling, though beyond about 20 eV a real band often breaks up into satellites. Levels that DFT puts deeper than 40 eV only keep DFT's energies, and are marked so. A level's make-up is Löwdin's, in the free atoms' orbitals.", "dipole_and_polarisability": "ωB97M-V without its VV10 term, in PySCF, with all electrons in x2c-TZVPPall and diffuse functions. The polarisability is the electronic part alone, from the dipole in small static fields."}, "checks_against_measurements": ["On 1 measured peak cross section of a transition metal's compound, BEB on Hartree–Fock's levels is off by 0.30 Å² (2.0%), but that is too few to judge. BEB on G₀W₀'s levels is off by 9.7%.", "The rates, and the cross sections away from the peak, aren't checked.", "On 23 measured first photoelectron bands of transition metals' compounds (mostly closed shells), G₀W₀ is off by a mean of 0.25 eV (2.6%) and at most 0.7 eV, which passes the limit of 5% that was set beforehand. Their deeper levels aren't checked.", "On 16 measured polarisabilities (of hydrides, halides, three metallocenes and OsO4), ωB97M-V is off by a mean of 0.31 Å³ (3.6%), which passes the limit of 6% that was set beforehand, as do its trends. It had no case like this one, so this counts as unchecked."], "vertical_ionisation_energy_eV": {"ωB97M-V": 11.01, "PBE0-D3(BJ)": 10.48, "r²SCAN-D4": 10.21, "B2GP-PLYP-D3(BJ)": 10.84, "CCSD(T)": 11.12}, "Hartree–Fock_orbitals_[binding_eV,kinetic_eV,electrons]": [[11.8, 23.2, 2, "moved to the ionisation energy"], [12.4, 22.3, 8], [12.5, 22.0, 2], [13.1, 27.2, 4], [13.7, 24.7, 2], [16.1, 42.0, 2], [20.2, 36.3, 4], [28.5, 15.7, 6], [34.2, 49.7, 2], [45.6, 56.8, 6], [73.4, 32.6, 2], [426.0, 601.8, 2]], "BEB_cross_section_Å²": {"12 eV": 0.123, "15 eV": 2.11, "20 eV": 5.82, "30 eV": 10.7, "50 eV": 14.5, "70 eV": 15.2, "100 eV": 14.7, "200 eV": 11.6, "500 eV": 6.72, "1000 eV": 4.06}, "its_peak": {"eV": 72, "Å²": 15.2}, "BEB_rate_coefficient_for_Maxwellian_electrons_m³_per_s": {"kT = 2 eV": {"value": 2.6e-16, "with_the_methods'_highest_and_lowest_ionisation_energies": [2.6e-16, 3.1e-16]}, "kT = 3 eV": {"value": 2.7e-15, "with_the_methods'_highest_and_lowest_ionisation_energies": [2.6e-15, 2.9e-15]}, "kT = 5 eV": {"value": 2e-14, "with_the_methods'_highest_and_lowest_ionisation_energies": [1.9e-14, 2.1e-14]}, "kT = 10 eV": {"value": 1.1e-13, "with_the_methods'_highest_and_lowest_ionisation_energies": [1.1e-13, 1.1e-13]}}, "on_G₀W₀'s_levels": {"G₀W₀_levels_[binding_eV,kinetic_eV,electrons,make-up]": [[11.2, 23.5, 2, "100% Cl 3p"], [11.7, 23.0, 10, "92% Cl 3p"], [12.2, 28.7, 4, "86% Cl 3p"], [12.7, 25.8, 2, "86% Cl 3p"], [14.6, 42.9, 2, "83% N 2p"], [19.2, 37.0, 4, "66% N 2p, 30% H 1s"], [23.8, 15.8, 6, "90% Cl 3s"], [30.2, 50.6, 2, "60% N 2s, 34% H 1s"], [39.8, 56.0, 4, "98% Sc 3p"], [40.0, 56.7, 2, "99% Sc 3p", "DFT's"], [62.9, 32.3, 2, "98% Sc 3s", "DFT's"], [394.6, 601.4, 2, "100% N 1s", "DFT's"]], "BEB_cross_section_Å²": {"12 eV": 0.269, "15 eV": 2.97, "20 eV": 7.05, "30 eV": 12.4, "50 eV": 16.5, "70 eV": 17.1, "100 eV": 16.4, "200 eV": 12.8, "500 eV": 7.38, "1000 eV": 4.44}, "its_peak": {"eV": 70, "Å²": 17.1}, "BEB_rate_coefficient_for_Maxwellian_electrons_m³_per_s": {"kT = 2 eV": 3.8e-16, "kT = 3 eV": 3.5e-15, "kT = 5 eV": 2.4e-14, "kT = 10 eV": 1.3e-13}, "agreement": "Its first level, at 11.16 eV, is 1% above ωB97M-V's vertical ionisation energy without its spin–orbit shift. Its peak is 12% above that on Hartree–Fock's levels, and its rate at kT = 3 eV is 33% above theirs."}, "in_ωB97M-V": {"dipole_moment_D": 5.52, "mean_polarisability_Å³": 13.0}, "atoms_in_ωB97X-D3(BJ)_Å": "Sc 0.000 0.000 0.000; Cl 1.870 -0.904 -0.981; Cl 0.254 1.884 1.289; Cl -1.784 -1.383 0.429; N -0.850 1.004 -1.833; H -1.856 0.869 -1.882; H -0.439 0.623 -2.680; H -0.667 2.004 -1.817", "run_times": ["ωB97X-D3(BJ) relaxations of a neutral species, with its vibrations, and its single points in four functionals and with spin–orbit coupling, and its ions at that structure, its Hartree–Fock orbitals and its dipole in small fields, in PySCF (8 atoms): 816 s on 4 vCPUs (AMD EPYC).", "ωB97X-D3(BJ) single points of a neutral and its cation, with the neutral's Hartree–Fock orbitals and G0W0 levels, in PySCF (8 atoms): 94 s on 4 vCPUs (Intel Xeon)."]}